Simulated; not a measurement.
{"formula": "Ba2WO5", "space_group": "Pnma", "property": "phonon spectrum", "method": {"name": "harmonic phonons by finite displacements in r²SCAN", "program": "The DFT code for the forces and phonopy 4.13 for the interpolation, with our own scripts for the force constants and sums", "known_error": "In our tests of r²SCAN on insulators without moments, the highest optical frequency at Γ, without any longitudinal shift, was typically 1.3% from the measured one (91 crystals) and the entropy at 298 K 1.2% (62), with nine in ten within about 6 and 4%, but one soft polar mode was 30% too low."}, "notes": ["The force constants are from frozen waves at 8 distinct wavevectors, on a superlattice that is at least 11 Å across.", "The LO–TO splitting is from Born charges and ε∞ found by perturbation theory with r²SCAN.", "The optical frequencies at Γ are without the shift of the longitudinal modes.", "The sums over the modes are given whether or not the crystal survives to each temperature, and leave out anharmonicity and thermal expansion.", "An instability between the calculated wavevectors could be missed, as could a weak one to a uniform strain.", "The Debye temperature is that of a Debye spectrum with the same mean frequency, and can lie far from the usual one, which rests on the sound waves.", "The dispersion's lines are in the reciprocal axes of the conventional cell, and run from Γ up to the wave that doubles the primitive cell. A point with * is interpolated, which is least sure for the lowest branches, and can make a real mode imaginary. At ζ = 0 the longitudinal modes have their shift for that direction. Only the lowest and the highest modes are listed, and … stands for the rest.", "Wavevectors q are in the reciprocal axes of the conventional cell.", "The values leave out spin–orbit coupling.", "The remaining notes are on the crystal's structure and ground state.", "In a wide-gap oxide of Ti, V, Nb, Ta, Mo or W, the gap in r²SCAN is typically 0 to 15% below the measured edge of absorption, by our tests."], "structure": {"cell": {"a": 7.422, "b": 5.736, "c": 11.533}, "sites": [["Ba", "4c", 0.0218, 0.25, 0.2144], ["Ba", "4c", 0.3229, 0.25, 0.9157], ["W", "4c", 0.322, 0.25, 0.5657], ["O", "4a", 0, 0, 0], ["O", "4c", 0.225, 0.25, 0.4092], ["O", "4c", 0.4734, 0.25, 0.6947], ["O", "8d", 0.1768, 0.0104, 0.6143]], "relaxed_in": "r²SCAN", "starting_structure": "a calculated one from the Materials Project"}, "values": {"has_imaginary_modes": false, "highest_frequency_cm-1": 846, "optical_frequencies_at_gamma_cm-1": [35, 41, 48, 54, 55, 66, 69, 71, 74, 80, 81, 81, 86, 90, 92, 99, 100, 100, 104, 108, 108, 108, 111, 114, 117, 123, 123, 125, 125, 131, 133, 136, 141, 146, 147, 150, 156, 158, 169, 170, 176, 177, 183, 227, 227, 232, 245, 255, 261, 262, 275, 278, 280, 295, 300, 315, 320, 328, 330, 356, 358, 364, 392, 396, 408, 411, 429, 432, 435, 438, 449, 450, 453, 519, 521, 524, 533, 542, 552, 575, 664, 670, 675, 679, 680, 683, 689, 702, 714, 821, 827, 838, 842], "highest_longitudinal_frequency_at_gamma_cm-1": 846, "frequencies_at_zone_boundary_cm-1": {"q = (1/2, 0, 0)": [29, 29, 54, 54, 59, 59, 64, 64, 67, 67, 77, 77, 81, 81, 85, 85, 86, 86, 93, 93, 97, 97, 109, 109, 110, 110, 115, 115, 124, 124, 130, 130, 131, 131, 143, 143, 149, 149, 153, 153, 162, 162, 173, 173, 180, 180, 233, 233, 241, 241, 258, 258, 266, 266, 280, 280, 323, 323, 324, 324, 354, 354, 355, 355, 385, 385, 410, 410, 428, 428, 432, 432, 435, 435, 452, 452, 520, 520, 543, 543, 570, 570, 591, 591, 679, 679, 680, 680, 696, 696, 731, 731, 829, 829, 840, 840], "q = (1/2, 0, 1/2)": [29, 29, 48, 48, 60, 60, 66, 66, 67, 67, 71, 71, 80, 80, 86, 86, 93, 93, 98, 98, 98, 98, 104, 104, 110, 110, 116, 116, 120, 120, 129, 129, 132, 132, 143, 143, 149, 149, 157, 157, 162, 162, 174, 174, 176, 176, 235, 235, 240, 240, 260, 260, 263, 263, 282, 282, 322, 322, 324, 324, 343, 343, 356, 356, 392, 392, 405, 405, 425, 425, 432, 432, 434, 434, 455, 455, 520, 520, 541, 541, 572, 572, 592, 592, 679, 679, 680, 680, 697, 697, 730, 730, 830, 830, 838, 838], "q = (0, 0, 1/2)": [34, 34, 34, 34, 49, 49, 54, 54, 62, 62, 74, 74, 77, 77, 81, 81, 93, 93, 95, 95, 104, 104, 106, 106, 110, 110, 113, 113, 122, 122, 127, 127, 131, 131, 148, 148, 151, 151, 155, 155, 160, 160, 177, 177, 182, 182, 225, 225, 240, 240, 258, 258, 271, 271, 278, 278, 302, 302, 324, 324, 324, 324, 360, 360, 393, 393, 405, 405, 426, 426, 431, 431, 442, 442, 458, 458, 520, 520, 531, 531, 548, 548, 668, 668, 676, 676, 682, 682, 691, 691, 714, 714, 824, 824, 842, 842], "q = (0, 1/2, 1/2)": [52, 52, 57, 57, 66, 66, 66, 66, 69, 69, 79, 79, 79, 79, 89, 89, 90, 90, 97, 97, 106, 106, 114, 114, 118, 118, 118, 118, 129, 129, 133, 133, 135, 135, 146, 146, 155, 155, 159, 159, 208, 208, 214, 214, 228, 228, 233, 233, 247, 247, 267, 267, 284, 284, 289, 289, 330, 330, 332, 332, 366, 366, 370, 370, 384, 384, 386, 386, 411, 411, 413, 413, 452, 452, 463, 463, 520, 520, 524, 524, 563, 563, 575, 575, 656, 656, 685, 685, 724, 724, 758, 758, 825, 825, 826, 826], "q = (0, 1/2, 0)": [54, 54, 57, 57, 66, 66, 66, 66, 69, 69, 80, 80, 80, 80, 85, 85, 95, 95, 98, 98, 106, 106, 109, 109, 118, 118, 121, 121, 125, 125, 135, 135, 138, 138, 144, 144, 157, 157, 158, 158, 203, 203, 215, 215, 229, 229, 230, 230, 258, 258, 275, 275, 275, 275, 285, 285, 330, 330, 333, 333, 368, 368, 369, 369, 381, 381, 386, 386, 416, 416, 416, 416, 454, 454, 457, 457, 521, 521, 526, 526, 547, 547, 586, 586, 656, 656, 685, 685, 723, 723, 760, 760, 825, 825, 827, 827], "q = (1/2, 1/2, 1/2)": [65, 65, 65, 65, 70, 70, 70, 70, 77, 77, 77, 77, 84, 84, 84, 84, 95, 95, 95, 95, 106, 106, 106, 106, 119, 119, 119, 119, 135, 135, 135, 135, 145, 145, 145, 145, 155, 155, 155, 155, 212, 212, 212, 212, 227, 227, 227, 227, 248, 248, 248, 248, 280, 280, 280, 280, 324, 324, 324, 324, 378, 378, 378, 378, 386, 386, 386, 386, 412, 412, 412, 412, 454, 454, 454, 454, 518, 518, 518, 518, 566, 566, 566, 566, 676, 676, 676, 676, 739, 739, 739, 739, 826, 826, 826, 826], "q = (1/2, 1/2, 0)": [66, 66, 66, 66, 70, 70, 70, 70, 76, 76, 76, 76, 86, 86, 86, 86, 93, 93, 93, 93, 108, 108, 108, 108, 119, 119, 119, 119, 134, 134, 134, 134, 146, 146, 146, 146, 156, 156, 156, 156, 214, 214, 214, 214, 227, 227, 227, 227, 245, 245, 245, 245, 279, 279, 279, 279, 324, 324, 324, 324, 377, 377, 377, 377, 387, 387, 387, 387, 414, 414, 414, 414, 451, 451, 451, 451, 517, 517, 517, 517, 568, 568, 568, 568, 676, 676, 676, 676, 739, 739, 739, 739, 826, 826, 826, 826]}, "dispersion_cm-1": {"(ζ, 0, 0)": {"ζ = 0": [0, 0, 0, 35, 41, 48, 54, 55, 65, 71, 73, 73, 80, 81, 82, 86, 90, "…", 744, 821, 827, 838, 846], "ζ = 1/4*": [20, 28, 43, 45, 47, 48, 57, 59, 67, 70, 75, 77, 78, 81, 82, "…", 739, 825, 828, 838, 844], "ζ = 1/2": [29, 29, 53, 53, 59, 59, 64, 64, 67, 67, 77, 77, 81, 81, 85, 85, 86, 86, 93, 93, 97, 97, 109, 109, 110, 110, 115, 115, 124, 124, "…", 680, 680, 696, 696, 731, 731, 829, 829, 840, 840]}, "(0, ζ, 0)": {"ζ = 0": [0, 0, 0, 41, 48, 54, 55, 65, 69, 71, 73, 80, 81, 81, 86, 90, 92, "…", 762, 821, 827, 838, 842], "ζ = 1/4*": [33, 38, 45, 51, 53, 60, 61, 70, 71, 73, 74, 80, 83, 88, 91, "…", 764, 823, 825, 833, 836], "ζ = 1/2": [53, 53, 57, 57, 66, 66, 66, 66, 69, 69, 80, 80, 80, 80, 85, 85, 95, 95, 98, 98, 106, 106, 109, 109, 118, 118, 121, 121, 125, 125, "…", 685, 685, 723, 723, 760, 760, 825, 825, 827, 827]}, "(0, 0, ζ)": {"ζ = 0": [0, 0, 0, 35, 41, 48, 54, 55, 65, 69, 71, 73, 80, 81, 81, 86, 90, "…", 715, 821, 827, 842, 842], "ζ = 1/4*": [18, 18, 33, 42, 43, 45, 48, 54, 63, 69, 72, 74, 77, 77, 86, "…", 715, 822, 826, 842, 842], "ζ = 1/2": [34, 34, 34, 34, 49, 49, 54, 54, 62, 62, 74, 74, 77, 77, 81, 81, 93, 93, 95, 95, 104, 104, 106, 106, 110, 110, 113, 113, 122, 122, "…", 682, 682, 691, 691, 714, 714, 824, 824, 842, 842]}}, "density_of_states": {"bin_width_cm-1": 50, "percent_of_modes": [2, 19, 17, 7, 7, 7, 5, 6, 7, 3, 4, 3, 1, 5, 3, 1, 4]}, "mean_frequency_cm-1": 301, "mean_frequency_by_element_cm-1": {"Ba": 100, "W": 187, "O": 405}, "debye_temperature_of_the_mean_frequency_K": 578, "widest_gap_cm-1": 57, "branch_groups": [{"branches": 76, "range_cm-1": [0, 463], "kinetic_energy_percent": {"O": 54, "Ba": 32, "W": 15}}, {"branches": 16, "range_cm-1": [515, 764], "kinetic_energy_percent": {"O": 95}}, {"branches": 4, "range_cm-1": [821, 846], "kinetic_energy_percent": {"O": 99}}], "zero_point_energy_meV_per_atom": 56.1, "vibrational_free_energy_meV_per_atom": {"50 K": 56, "100 K": 52, "200 K": 38, "298 K": 15, "600 K": -93, "1000 K": -292}, "vibrational_entropy_J_per_K_mol_atoms": {"50 K": 3.1, "100 K": 8.9, "200 K": 18.7, "298 K": 26.1, "600 K": 41.5, "1000 K": 53.8}, "isochoric_heat_capacity_J_per_K_mol_atoms": {"50 K": 5.8, "100 K": 11.1, "200 K": 17.1, "298 K": 20.2, "600 K": 23.4, "1000 K": 24.4}, "isochoric_specific_heat_at_298_K_J_per_g_K": 0.3, "mean_on_site_force_constant_N_per_m": {"Ba": 100, "W": 666, "O": 197}, "rms_displacement_along_one_axis_at_298_K_Å": {"Ba": 0.092, "W": 0.069, "O": 0.104}, "rms_displacement_along_one_axis_at_0_K_Å": {"Ba": 0.038, "W": 0.029, "O": 0.062}, "rms_displacement_by_axis_at_298_K_Å": {"Ba": {"a": 0.098, "b": 0.089, "c": 0.088}, "W": {"a": 0.071, "b": 0.072, "c": 0.065}, "O": {"a": 0.107, "b": 0.106, "c": 0.1}}}, "ground_state": {"method": "r²SCAN", "program": "dft", "energy_above_hull_meV_per_atom": 0, "magnetic_order": "none"}, "notes_on_the_results": {"notes": ["The zone's boundary is listed only where a wave doubles the cell. The softest mode there has 43% of its kinetic energy on W, 43% on Ba and 14% on O, and moves the atoms mostly along b. O moves furthest."]}, "run_times": {"this_property": ["r²SCAN single point (32 atoms, 32 k-points): 27 s on 4 vCPUs (AMD EPYC).", "r²SCAN single point, 130 runs: from 10 s to 36 s (both of those: 32 atoms, 32 k-points) on 16 vCPUs, summing to 51 min.", "r²SCAN DFPT permittivity and Born charges with their ground state (32 atoms, 16 k-points, further k-points of its own for the field's response): 25 s on 16 vCPUs (AMD EPYC).", "phonopy, phonon spectrum and thermal properties from given force constants (32 atoms): 5 s on 4 vCPUs (AMD EPYC).", "phonopy, phonon density of states from given force constants (32 atoms): 2 s on 4 vCPUs (AMD EPYC).", "phonopy, phonon dispersion from given force constants (32 atoms): 2 s on 4 vCPUs (AMD EPYC).", "Together these used 14 vCPU-hours."]}}